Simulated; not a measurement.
{"material": "amorphous Zr oxynitride with 45% N", "nominal_atomic_percent": {"N": 27.91, "O": 34.11, "Zr": 37.98}, "how_its_cells_were_made": "The learned potential PET-MAD-S 1.6 cooled 6 melts of about 100 atoms (starting temperature 3900 to 4300 K) at 87 to 280 K/ps, with its pressure corrected to DFT's, to 45% of their starting temperature, and then to 300 K in a few ps. VASP, in r²SCAN+rVV10 without spin, then relaxed each glass's atoms and volume at 0 K. Springs kept the hot anions from pairing. So fast a quench leaves more disorder than a real glass has, and the composition may really crystallise or unmix.", "cell": "Number 4 of 6. One cell's values scatter about the glass's.", "atoms_in_the_cell": {"N": 28, "O": 34, "Zr": 38}, "structure": {"method": "A learned potential's quench, last relaxed in r²SCAN+rVV10 by our DFT code.", "cubic_cell_side_angstrom": 10.95, "positions_angstrom": {"N": [[7.14, 0.82, 3.24], [8.51, 9.58, 4.45], [10.4, 0.54, 9.08], [4.96, 1.43, 0.8], [5.75, 9.19, 3.95], [4.62, 1.67, 3.57], [9.35, 6.14, 10.31], [1.81, 8.46, 8.46], [7.06, 9.83, 7.15], [3.65, 4.64, 9.02], [9.89, 8.85, 9.76], [1.61, 3.04, 7.97], [2.55, 2.5, 0.18], [3.83, 0.88, 6.44], [2.3, 3.44, 5.32], [6.77, 1.58, 6.07], [9.24, 8.75, 1.97], [1.97, 1.83, 2.91], [7.71, 6.73, 4.64], [1.16, 5.74, 8.5], [2.39, 6.32, 6.19], [1.82, 10.78, 0.49], [10.19, 6.26, 6.26], [2.15, 7.51, 3.3], [10.19, 9.17, 6.94], [6.67, 4.7, 9.19], [0.93, 8.12, 0.69], [9.65, 5.93, 2.54]], "O": [[10.6, 3.02, 6.13], [3.44, 4.66, 2.73], [8.38, 3.42, 0.4], [4.26, 9.84, 0.66], [8.64, 3.17, 4.45], [4.59, 7.62, 9.46], [6.72, 7.03, 1.43], [1.01, 0.85, 5.5], [5.15, 6.41, 7.16], [10.84, 8.39, 4.53], [7.81, 4.58, 6.42], [10.35, 0.61, 3.43], [5.13, 3.78, 5.84], [4.7, 10.29, 8.83], [5.12, 4.24, 0.97], [4.6, 6.48, 4.28], [9.48, 0.69, 6.56], [2.18, 9.39, 5.68], [6.35, 4.56, 3.59], [10.89, 2.97, 10.57], [7.62, 0.93, 9.04], [3.37, 10.08, 3.25], [9.2, 3.26, 8.36], [4.12, 7.29, 1.35], [4.49, 8.72, 6.58], [0.43, 4.88, 4.37], [7.71, 7.09, 7.64], [0.86, 5.33, 0.27], [7.05, 8.58, 9.81], [9.67, 0.81, 0.77], [6.87, 9.7, 1.37], [4.72, 2.03, 8.85], [10.74, 3.18, 2.28], [2.01, 0.32, 8.65]], "Zr": [[3.12, 10.02, 7.45], [8.35, 5.23, 8.53], [8.6, 7.96, 0.07], [7.47, 8.14, 3.14], [5.49, 8.34, 0.23], [8.57, 2.61, 6.47], [8.8, 7.82, 6.1], [2.45, 5.55, 4.23], [1.74, 4.01, 9.81], [0.5, 2.69, 4.14], [9.22, 5.19, 4.44], [5.99, 0.7, 7.87], [3.83, 8.41, 4.6], [2.61, 8.77, 1.6], [5.21, 5.69, 2.29], [2.96, 0.78, 4.47], [0.78, 9.94, 9.85], [0.84, 4.67, 6.68], [8.79, 10.85, 2.33], [0.82, 1.62, 1.13], [0.88, 7.83, 6.54], [3.56, 2.92, 6.9], [6.4, 2.57, 4.21], [9.94, 4.57, 0.95], [0.49, 1.44, 7.51], [3.72, 2.76, 1.94], [5.99, 8.18, 8.0], [10.43, 10.35, 5.12], [5.21, 3.71, 9.97], [6.08, 5.52, 5.65], [0.33, 6.91, 9.97], [9.07, 2.04, 10.12], [3.59, 0.68, 10.45], [6.87, 10.51, 5.11], [3.28, 6.48, 8.2], [5.38, 0.03, 2.28], [10.9, 7.57, 2.61], [8.96, 10.16, 8.36]]}}, "density": {"method": "The volume that VASP's r²SCAN+rVV10 gave after the learned potential's quench.", "known_error": "It was 4% from the measured density (root mean square) in 45 oxide glasses and dense films.", "g_per_cm3": 5.57}, "thermal_conductivity": {"method": "Calculated by the harmonic theory of Allen and Feldman, in r²SCAN+rVV10 without spin, by our plane-wave PAW DFT code. That relaxed the cell's atoms again at its volume, to 0.003 eV/Å, and found its force constants by perturbation theory, at 500 eV and Γ. They were interpolated to 4×4×4 wavevectors, with the long-ranged forces of the Born charges. A mode's diffusivity sums its couplings to the others by the heat flux, and we gave that sum's delta function a Gaussian's standard deviation of 1.1 meV, which is four spacings of the lower half of the modes. The modes have Bose–Einstein statistics, and the structure is frozen at every temperature. Anharmonicity, the long free paths of sound waves, any electrons' heat and a film's interfaces are left out.", "known_error": "It usually reads low, and it failed its check on films. For about 55 bulk oxide glasses at room temperature, it gave a median 0.8 of the measured value, and 0.65 to 1.1 for eight in ten. About a quarter of those were measured as diffusivities, which we multiplied by our own heat capacities. For 19 oxide and nitride films the median was 0.8 too, but that range was 0.5 to 1.6, and it predicted the changes between one laboratory's films no better than assuming none. In–Zn and In–Ga–Zn oxides read 0.45 to 0.75, and no oxide of Hf or Zr could be checked. Other temperatures are nearly unchecked, and the cold values can be much lower still, as Si₃N₄'s was at 100 K.", "at_300_k_w_per_m_k": 1.04, "along_x_y_and_z_at_300_k_w_per_m_k": [0.979, 1.09, 1.04], "by_temperature_w_per_m_k": {"100 K": 0.509, "150 K": 0.716, "200 K": 0.863, "250 K": 0.964, "300 K": 1.04, "400 K": 1.12, "500 K": 1.17, "600 K": 1.2}}, "dielectric_response": {"method": "Perturbation theory in r²SCAN+rVV10 by our DFT code, on a shifted 2×2×2 mesh, with the ions' part from the harmonic modes at Γ. One soft mode can dominate that part in a cell.", "known_error": "These weren't themselves checked against measurements. In 356 oxide cells both constants were a median 2% above those of a method in VASP, whose static constant erred by about 25% against measured oxides. That one was 1.6 to 1.8 times too high for five of nine films with much La or Zr, and only 0.4 to 0.6 of the four highest measured constants, those of Nb₂O₅, SrTa₂O₆, LaLuO₃ and a bismuth borate.", "electronic_dielectric_constant": 6.41, "static_dielectric_constant": 30.6, "mean_born_charges_e": {"N": -3.5, "O": -2.82, "Zr": 5.1}}, "notes_on_the_results": {"remarks": ["4 of the 6 melts showed Bragg peaks at first, and ended amorphous only when cooled again, faster."]}, "run_times": ["r²SCAN+rVV10 relaxation, perturbation theory with a field and Allen–Feldman sums in our DFT code (100 atoms): 552 s on 16 vCPUs (AMD EPYC)."]}